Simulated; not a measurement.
{"formula": "Tl2ZnSnBr6", "space_group": "R-3", "property": "band gap", "method": {"name": "HSE06, without phonons or spin–orbit coupling, but for the values that name the coupling", "program": "dft", "known_error": "In our tests on 150 semiconductors to which it gave 1 to 4 eV, HSE06 missed the measured gap by 0.3 eV on average, and was up to about 1 eV too narrow in ionic ones."}, "notes": ["The change that spin–orbit coupling makes to the gap is from HSE06 made self-consistent with it.", "In our tests on five halides of Tl or Pb, HSE06's gap with the coupling was 0.4 to 1.0 eV narrower than the measured one.", "Coordinates of k are in the reciprocal axes of the conventional cell."], "values": {"band_gap_eV": 2.35, "gap_type": "indirect", "valence_top_at": "zone-boundary point k = (0, 0.5, 1)", "conduction_bottom_at": "zone-boundary point k = (0.5, 0, 0.5)", "least_direct_gap_eV": 2.86, "least_direct_gap_at": "zone-boundary point k = (0.5, 0, 0.5)", "band_gap_with_spin_orbit_eV": 2.31, "least_direct_gap_with_spin_orbit_eV": 2.8}, "structure": {"cell": {"a": 7.769, "c": 17.975}, "sites": [["Tl", "6c", 0, 0, 0.236], ["Zn", "3a", 0, 0, 0], ["Sn", "3b", 0, 0, 0.5], ["Br", "18f", 0.0272, 0.4371, 0.7489]], "relaxed_in": "r²SCAN+rVV10", "starting_structure": "a calculated one from the Alexandria database"}, "ground_state": {"method": "r²SCAN+rVV10", "program": "dft", "energy_above_hull_meV_per_atom": 70, "band_gap_eV": 1.89, "band_gap_with_spin_orbit_eV": 1.85, "magnetic_order": "none"}, "notes_on_the_results": {"notes": ["The remaining notes are on the crystal's structure and ground state.", "The crystal's relaxation began in space group R3 with 10 atoms in the primitive cell, and ended within 0.03 Å of the higher symmetry of space group R-3."]}, "run_times": {"this_property": ["HSE06 single point with band energies, 3 runs (10 atoms): from 7 s (16 k-points, bands at 1 k-point) to 35 s (3×3×3 k-mesh, bands at 3 k-points) on 16 vCPUs, summing to 51 s.", "HSE06+SOC single point with band energies (10 atoms, 16 k-points, bands at 1 k-point): 55 s on 16 vCPUs (AMD EPYC).", "Together these used 28 vCPU-minutes."]}}